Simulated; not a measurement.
{"formula": "ScZr2Zn2", "space_group": "Cmcm", "property": "magnetic ground state among collinear orders", "method": {"name": "r²SCAN", "program": "dft", "known_error": "On metals with no moment on V to Ni or in an f shell in our tests, it told rightly whether a magnet has a net moment or is an antiferromagnet in 4 of 7, gave moments to 7 of 18 that have no magnetic order, and made weak magnets' moments several times too large. Its competing phases and elements may have used any of our builds. Put on one zero, their energies agreed within 0.13 meV per atom in nine of ten, but about one magnetic run in fifty ended in another state."}, "values": {"magnetic_order": "none", "kind_of_order_is_decided_in_this_method": true, "net_moment_μB_per_formula_unit": 0.0}, "structure": {"cell": {"a": 3.313, "b": 24.751, "c": 4.743}, "sites": [["Sc", "4c", 0, 0.1475, 0.25], ["Zr", "4c", 0, 0.7668, 0.25], ["Zr", "4c", 0, 0.9549, 0.25], ["Zn", "4c", 0, 0.3635, 0.25], ["Zn", "4c", 0, 0.5524, 0.25]], "relaxed_in": "r²SCAN", "starting_structure": "a calculated one from the Alexandria database"}, "ground_state": {"method": "r²SCAN", "program": "dft", "energy_above_hull_meV_per_atom": 29}, "notes_on_the_results": {"notes": ["No lower state came from starting with parallel or opposed spins."]}}